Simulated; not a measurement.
{"formula": "SrBi2SnO6", "space_group": "R3", "property": "spin–orbit splittings at the band edges", "method": {"name": "r²SCAN with spin–orbit coupling", "program": "dft", "known_error": "In our tests on 11 semiconductors with no atom heavier than tellurium, r²SCAN's split-off energies were typically 5% under the measured ones (in Carrier and Wei, arXiv:cond-mat/0403409), while its gaps are usually too narrow, and its spin splittings have had only one test against measurement (Sakano et al., arXiv:1205.3005)."}, "notes": ["The bands, and so the gap, were made self-consistent with spin–orbit coupling, with no atom moved.", "Coordinates of k are in the reciprocal axes of the conventional cell.", "The remaining notes are on the crystal's structure and ground state.", "With spin–orbit coupling a gap in r²SCAN is usually too narrow, so it needn't be nearer the real one than the gap without."], "values": {"r²SCAN_gap_without_the_coupling_eV": 3.39, "r²SCAN_gap_with_the_coupling_eV": 2.82, "valence_top_at": "near k = (0.08, 0, 0.33)", "conduction_bottom_at": "near k = (0.17, 0.31, 0.98)", "valence_spin_splitting_meV": 27, "valence_spin_splitting_coefficient_α_eV_Å": 0.15, "conduction_spin_splitting_meV": 460}, "structure": {"cell": {"a": 6.002, "c": 15.032}, "sites": [["Sr", "3a", 0, 0, 0], ["Bi", "3a", 0, 0, 0.2215], ["Bi", "3a", 0, 0, 0.7227], ["Sn", "3a", 0, 0, 0.5153], ["O", "9b", 0.0041, 0.4045, 0.7881], ["O", "9b", 0.0768, 0.6665, 0.281]], "relaxed_in": "r²SCAN", "starting_structure": "a calculated one from the Alexandria database"}, "ground_state": {"method": "r²SCAN", "program": "dft", "energy_above_hull_meV_per_atom": 87, "magnetic_order": "none"}, "notes_on_the_results": {"notes": ["Without the coupling, the conduction edge at the zone-boundary point k = (0, 0.5, 1) has three levels within 1.16 eV. With it, the second pair of levels there lies 609 meV higher than the first, and the third 1.79 eV higher. The closest fit to one threefold level has a split-off energy of 1.26 eV, with the reverse of the coupling's sign in p orbitals. That doesn't count as a value, since levels so far apart may be unrelated, and fit by chance.", "Without the coupling, the valence edge isn't a threefold level that lies clear of the other bands, so it gets no split-off energy.", "Spins at the valence edge: the band's two branches lie 27 meV apart. The edge lies 0.172 Å⁻¹ from Γ, where time reversal makes them meet, and 9.9 meV higher than the band there. Near Γ they part by 2αk, with a linear coefficient α of 0.15 eV Å across [0 0 1] and next to nothing along it. The edge's offset is partly in a direction with less splitting, and parts the levels only as 0.101 Å⁻¹ would at the largest α. The spins circle round the point at right angles to k, in Rashba's pattern. Their component along any one axis makes up at most 50% of their squared length, with each direction of k weighted by its splitting squared. Rashba's pattern makes up 91% of the spins' squared length, with the same weights.", "Spins at the conduction edge: the band's two branches lie 456 meV apart. The edge is a valley away from the k-points at which time reversal makes them meet, so it has no linear coefficient. Of such points the band comes nearest to the edge at the zone-boundary point k = (0, 0.5, 1), 154 meV higher, near which its branches part by 2αk, with α of 1.38 eV Å roughly along [2 −3 0], 0.91 roughly along [3 3 1], and 0.20 at right angles to both.", "The remaining notes are on the crystal's structure and ground state.", "Without spin–orbit coupling, a wide gap in r²SCAN of an oxide of Bi is typically within about 10% of the measured edge of absorption."]}, "run_times": {"this_property": ["r²SCAN+SOC single point with band energies (10 atoms, 4×4×4 k-mesh, with a search for the band edges over many further k-points): 18 s on 16 vCPUs (AMD EPYC)."]}}